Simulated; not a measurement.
{"formula": "Sr14Sn3P12", "space_group": "R3", "property": "electric field gradients and quadrupole couplings", "method": {"name": "r²SCAN+rVV10", "program": "dft", "known_error": "In our tests on 74 crystals, 83 quadrupole couplings of various elements lay typically 10% from the measured ones, and within 25% four times in five, though small ones can be far off."}, "notes": ["The gradients are for atoms at rest. Vzz is the tensor's principal value of largest size. A coupling is the size of eQVzz/h, for the isotope's tabulated quadrupole moment Q (Stone, IAEA, INDC(NDS)-0833, 2021). A site's number counts its element's sites in the structure's order.", "Spin–orbit coupling is left out, which can move the gradients at and beside Sn. In our tests it moved some heavy elements' by next to nothing, and Bi's in Bi₂Se₃ by over half.", "The remaining notes are on the crystal's structure and ground state.", "The gap in r²SCAN+rVV10 is typically 20 to 30% too narrow, by our tests."], "structure": {"cell": {"a": 12.744, "c": 16.995}, "sites": [["Sr", "3a", 0, 0, 0], ["Sr", "3a", 0, 0, 0.2118], ["Sr", "9b", 0.0399, 0.4432, 0.8239], ["Sr", "9b", 0.0445, 0.5955, 0.0867], ["Sr", "9b", 0.0445, 0.5937, 0.5816], ["Sr", "9b", 0.0697, 0.4749, 0.3408], ["Sn", "3a", 0, 0, 0.3988], ["Sn", "3a", 0, 0, 0.565], ["Sn", "3a", 0, 0, 0.7926], ["P", "9b", 0.161, 0.71, 0.7677], ["P", "9b", 0.1689, 0.465, 0.0084], ["P", "9b", 0.1701, 0.7183, 0.2617], ["P", "9b", 0.1722, 0.4582, 0.5268]], "relaxed_in": "r²SCAN+rVV10", "starting_structure": "a guess, made by putting other elements into another crystal's structure, and relaxing or resizing it with learned potentials"}, "values": {"sites": {"Sr1": {"Vzz_1e21_V_per_m2": -1.14, "asymmetry": 0.0, "Vzz_axis": "along c", "isotope": "87Sr", "quadrupole_coupling_size_MHz": 8.42, "highest_NQR_line_MHz": 1.4}, "Sr2": {"Vzz_1e21_V_per_m2": -3.11, "asymmetry": 0.0, "Vzz_axis": "along c (towards a neighbouring Sn)", "isotope": "87Sr", "quadrupole_coupling_size_MHz": 22.9, "highest_NQR_line_MHz": 3.82}, "Sr3": {"Vzz_1e21_V_per_m2": 4.61, "asymmetry": 0.55, "Vzz_axis": "at 75° to its shortest bond (to P)", "isotope": "87Sr", "quadrupole_coupling_size_MHz": 34.0, "highest_NQR_line_MHz": 5.53}, "Sr4": {"Vzz_1e21_V_per_m2": -4.55, "asymmetry": 0.67, "Vzz_axis": "at 68° to its shortest bond (to P)", "isotope": "87Sr", "quadrupole_coupling_size_MHz": 33.6, "highest_NQR_line_MHz": 5.39}, "Sr5": {"Vzz_1e21_V_per_m2": -2.99, "asymmetry": 0.34, "Vzz_axis": "at right angles to c", "isotope": "87Sr", "quadrupole_coupling_size_MHz": 22.1, "highest_NQR_line_MHz": 3.65}, "Sr6": {"Vzz_1e21_V_per_m2": -5.83, "asymmetry": 0.53, "Vzz_axis": "towards a neighbouring P", "isotope": "87Sr", "quadrupole_coupling_size_MHz": 43.0, "highest_NQR_line_MHz": 7.01}, "Sn1": {"Vzz_1e21_V_per_m2": -8.8, "asymmetry": 0.0}, "Sn2": {"Vzz_1e21_V_per_m2": 4.42, "asymmetry": 0.0}, "Sn3": {"Vzz_1e21_V_per_m2": -13.0, "asymmetry": 0.0}, "P1": {"Vzz_1e21_V_per_m2": 1.49, "asymmetry": 0.41}, "P2": {"Vzz_1e21_V_per_m2": 8.75, "asymmetry": 0.16}, "P3": {"Vzz_1e21_V_per_m2": 9.2, "asymmetry": 0.26}, "P4": {"Vzz_1e21_V_per_m2": 6.44, "asymmetry": 0.47}}}, "ground_state": {"method": "r²SCAN+rVV10", "program": "dft", "energy_above_hull_meV_per_atom": 0, "magnetic_order": "none"}, "run_times": {"this_property": ["r²SCAN+rVV10 single point with electric field gradients (29 atoms, 54 k-points): 20 s on 16 vCPUs (AMD EPYC)."]}}